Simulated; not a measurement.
{"subject": "Diffusion of one Zn adatom at an A step (with a square microfacet) of Ag(111)", "series": ["Adatoms at an A step (with a square microfacet) of Ag(111), in which the adatom changes", "Zn adatoms at an A step (with a square microfacet) of metals' close-packed faces, in which the substrate's metal changes"], "substrate": "The cell has Ag₈₀ and one adatom, in 11.53 × 11.89 Å at 90°, and is 24.9 Å high. It was cut from the fcc crystal (a = 4.077 Å in r²SCAN+rVV10), with close-packed rows along x, and its lowest 40 atoms are held. The slab is the vicinal (3 2 2) face, whose straight steps have no kinks and lie only four or five rows apart. The clean slab was relaxed in each semilocal method, also from one random shake, which found nothing lower by over 0.02 eV. No other reconstruction was tried, whatever the real face does.", "method": {"r²SCAN+rVV10": "Plane-wave PAW in the DFT code, with a cutoff of 450 eV (the middle of a smooth one), 3 × 3 k-points centred on Γ, Gaussian smearing of 0.15 eV extrapolated to zero, and a dipole correction. Sites and saddles were run without spin, unless a test of each found a lower magnetic state. Each site and saddle is converged to 0.03 eV/Å on DFT's own forces, and each saddle's DFT curvature along its path is negative or nearly zero, unless a doubt says otherwise. Forces had an SCF tolerance of 1e-6 eV an atom, which is looser than the default. Each energy had the default, and the program's search for lower electronic states.", "PBEsol": "Converged in the same way at its own lattice constant (-0.6%), with a cutoff of 420 eV. Its points began at r²SCAN+rVV10's, and it had no search of its own for other sites or paths.", "RPBE": "Converged in the same way at its own lattice constant (+3.3%), with a cutoff of 420 eV. r²SCAN+rVV10's points didn't give its barriers, so it had a search of its own, from those paths.", "search": "The learned potential PET-MAD-S v1.6.0, corrected to this case's 32 r²SCAN+rVV10 points, proposed the structures. From 19 unlike places it found 7 sites and traced 5 paths between sites, and 3 exchanges with one surface atom, of which DFT followed the lowest if it came within about 0.6 eV of the hops. Every energy here is DFT's, but which sites a saddle joins, and the stability of each point in other directions, rest on that corrected potential.", "left_out": "The energies have no zero-point or thermal part, and no spin–orbit coupling. The cell is neutral, and the surface has no defects but those named."}, "known_errors": ["Against 5 measured barriers along steps, r²SCAN+rVV10's median error is 35% (0.27 eV), and against 10 measured Ehrlich–Schwoebel barriers it is 0.15 eV (120% of their mean size), with 0.68 eV the worst. PBEsol's are 39% and 136%, and RPBE's 30% and 98%. Always guessing the median measured value would err by 18% and 0.05 eV (44%), so both miss our marks. It was noticed afterwards that one measured descent probably counts from a trap at the step's brink. Counted so, r²SCAN+rVV10's median error falls to 0.10 eV (85%), which still misses. Real steps have kinks, at which descent can be easier. On flat faces, mostly of metals, r²SCAN+rVV10's barriers have a median error of 26% against 87 measurements, which misses our mark of 20%.", "Against 26 measured adsorption energies of metal atoms, nearly all on metals, r²SCAN+rVV10's median error is 26% (0.53 eV; always guessing the measured median gives 15%), and it binds too strongly in 21. That misses our mark of 10%.", "A harder search from other starts, begun on another potential, was made for 7 random cases of this sort (1 slower one had not ended, and may do worse). It changed none of 27 barriers by over 0.03 eV, and 1 more had a value in only one of the searches. Rearranged structures are only met by chance, and it met one over 0.1 eV below the usual search's lowest in none of those cases.", "In 4 random cases at steps, one more layer with a finer k-mesh and more vacuum changed barriers by a mean of 0.02 eV (4% of their mean size) and at most 0.05 eV, and adsorption energies by a mean of 0.01 eV (1% or less of their mean size) and at most 0.01 eV. It changed one case's Ehrlich–Schwoebel barriers by more, from +0.09 to -0.06 eV by a hop, and from -0.07 to -0.16 by exchange. Wider terraces weren't tried. "], "meanings": "An adsorption energy is from the clean slab and the free atom, and is negative where the atom binds. The terrace's hop runs along the step, between the first and second rows behind the edge's own. A barrier for descending counts from the lowest site at the brink, or from the terrace's if the brink has none. An Ehrlich–Schwoebel barrier is the descent's saddle less that of the terrace's hop. In an exchange the adatom takes the place of an atom of the edge, and pushes it out to the step's foot. Exchange on the terrace and along the foot isn't covered, though on some (100) faces it is the terrace's easier move.", "doubts": ["Some of these results are doubtful; see the notes after them."], "energies_eV": {"barrier for hopping on the terrace": {"r²SCAN+rVV10": 0.069, "PBEsol": 0.075, "RPBE": 0.046}, "barrier for hopping along the step's foot": {"r²SCAN+rVV10": 0.308, "PBEsol": 0.332, "RPBE": 0.227}, "barrier for descending by a hop": {"r²SCAN+rVV10": 0.181, "PBEsol": 0.21, "RPBE": 0.053}, "Ehrlich–Schwoebel barrier, by a hop": {"r²SCAN+rVV10": 0.115, "PBEsol": 0.132, "RPBE": 0.003}, "barrier for descending by exchange": {"r²SCAN+rVV10": 0.209, "PBEsol": 0.261, "RPBE": 0.19}, "Ehrlich–Schwoebel barrier, by exchange": {"r²SCAN+rVV10": 0.142, "PBEsol": 0.184, "RPBE": 0.14}, "energy at the step's foot, from the terrace": {"r²SCAN+rVV10": -0.528, "PBEsol": -0.518, "RPBE": -0.325}, "adsorption energy at the step's foot": {"r²SCAN+rVV10": -1.679, "PBEsol": -1.649, "RPBE": -0.746}}, "agreement_between_methods": ["The barrier for hopping along the step's foot spans 0.105 eV among these 3 methods, or 36% of their mean size.", "The adsorption energy at the step's foot spans 0.933 eV among these 3 methods, or 69% of their mean size.", "Of descent by a hop and descent by exchange, descent by a hop is lower in r²SCAN+rVV10, PBEsol and RPBE.", "They agree on the sign of each energy that more than one of them gives."], "rates_per_second": {"about": "At 25, 100, 250 and 400 °C, for crossing one copy of that saddle from the site that its barrier counts from, by transition-state theory with no tunnelling or recrossing. Every method takes r²SCAN+rVV10's prefactors, which treat the adatom alone, on a held slab, as a quantum harmonic oscillator. The prefactors haven't been checked against measurements, and an error of 0.1 eV in a barrier changes a rate 49-fold at 25 °C and 5.6-fold at 400 °C.", "hopping on the terrace": {"prefactor": "1.5e12, 1.5e12, 1.5e12, 1.5e12 (from vibrations of 2.0, 2.2 and 3.9 THz at the site, and 2.8 and 4.0 THz across the saddle)", "note": "The barrier is under 3 kT from 25 °C in r²SCAN+rVV10, PBEsol and RPBE. The motion is then no longer by separate hops, and the rate is only a scale.", "r²SCAN+rVV10": "1.0e11, 1.8e11, 3.3e11, 4.7e11", "PBEsol": "8.3e10, 1.5e11, 2.9e11, 4.2e11", "RPBE": "2.6e11, 3.7e11, 5.5e11, 6.9e11", "fastest_over_slowest": "3.1, 2.5, 1.9, 1.6"}, "hopping along the step's foot": {"prefactor": "3.9e12, 3.9e12, 3.9e12, 3.9e12 (from vibrations of 3.1, 3.3 and 3.9 THz at the site, and 2.4 and 4.2 THz across the saddle)", "r²SCAN+rVV10": "2.4e7, 2.7e8, 4.2e9, 1.9e10", "PBEsol": "9.6e6, 1.3e8, 2.5e9, 1.3e10", "RPBE": "5.7e8, 3.3e9, 2.5e10, 7.7e10", "fastest_over_slowest": "60, 26, 10, 6.1"}, "descending by a hop": {"prefactor": "2.1e12, 2.1e12, 2.1e12, 2.1e12 (from vibrations of 2.1, 2.1 and 3.9 THz at the site, and 2.3 and 3.7 THz across the saddle)", "note": "The barrier is under 3 kT from 25 °C in RPBE. The motion is then no longer by separate hops, and the rate is only a scale.", "r²SCAN+rVV10": "1.8e9, 7.4e9, 3.7e10, 9.1e10", "PBEsol": "5.8e8, 3.0e9, 2.0e10, 5.5e10", "RPBE": "2.6e11, 4.0e11, 6.4e11, 8.3e11", "fastest_over_slowest": "4.5e2, 1.3e2, 33, 15"}, "descending by exchange": {"prefactor": "1.5e12, 1.5e12, 1.5e12, 1.5e12 (assumed to be that for hopping on the terrace, so these rates may be tenfold off or more)", "r²SCAN+rVV10": "4.5e8, 2.3e9, 1.5e10, 4.2e10", "PBEsol": "5.9e7, 4.6e8, 4.7e9, 1.7e10", "RPBE": "9.4e8, 4.2e9, 2.3e10, 5.8e10", "fastest_over_slowest": "16, 9.1, 4.8, 3.4"}}, "sites_and_saddles_in_r²SCAN+rVV10": {"terrace site": {"nearest_neighbours_A": "2 Ag at 2.59, 1 Ag at 2.61", "distance_beyond_the_edge's_row_A": -4.12, "height_over_the_edge's_row_A": 2.05, "most_displaced_atom_of_the_slab": "Ag, by 0.05 Å", "adatom's_Bader_charge_e": 0.19, "adatom's_Hirshfeld_moment_muB": 0.0, "change_in_the_work_function_eV": -0.16, "atoms_around_the_adatom_A": "Zn 0.00 0.00 0.00; Ag 1.47 0.39 -2.10; Ag -1.48 0.39 -2.10; Ag -0.01 -2.08 -1.58; Ag 0.00 2.80 -2.54; Ag 2.88 -2.04 -1.58; Ag -2.89 -2.04 -1.58"}, "saddle on the terrace": {"energy_over_the_terrace_site_eV": 0.069, "nearest_neighbours_A": "2 Ag at 2.54", "distance_beyond_the_edge's_row_A": -3.67, "height_over_the_edge's_row_A": 2.07, "most_displaced_atom_of_the_slab": "Ag, by 0.11 Å", "adatom's_Bader_charge_e": 0.18, "adatom's_Hirshfeld_moment_muB": 0.0, "change_in_the_work_function_eV": -0.16, "adatom's_rough_share_of_the_motion_along_the_path": 0.97, "atoms_around_the_adatom_A": "Zn 0.00 0.00 0.00; Ag 0.76 0.87 -2.26; Ag -0.77 -1.68 -1.74; Ag 2.12 -1.57 -1.64; Ag -2.13 0.81 -2.14; Ag -0.72 3.25 -2.66; Ag 0.71 -4.03 -1.30; Ag 3.62 0.83 -2.20"}, "site at the brink": {"energy_over_the_terrace_site_eV": 0.003, "nearest_neighbours_A": "1 Ag at 2.59, 1 Ag at 2.60, 1 Ag at 2.61", "distance_beyond_the_edge's_row_A": -1.56, "height_over_the_edge's_row_A": 2.03, "most_displaced_atom_of_the_slab": "Ag, by 0.07 Å", "adatom's_Bader_charge_e": 0.18, "adatom's_Hirshfeld_moment_muB": 0.0, "change_in_the_work_function_eV": -0.14, "atoms_around_the_adatom_A": "Zn 0.00 0.00 0.00; Ag 1.47 0.50 -2.08; Ag -1.48 0.50 -2.08; Ag 0.00 -2.00 -1.68; Ag 2.88 -1.93 -1.66; Ag -2.88 -1.93 -1.66; Ag 0.00 2.90 -2.56"}, "saddle of the descent by a hop": {"energy_over_the_terrace_site_eV": 0.184, "nearest_neighbours_A": "1 Ag at 2.57, 1 Ag at 2.58", "distance_beyond_the_edge's_row_A": 1.12, "height_over_the_edge's_row_A": 1.82, "most_displaced_atom_of_the_slab": "Ag, by 0.04 Å", "adatom's_Bader_charge_e": 0.16, "adatom's_Hirshfeld_moment_muB": 0.0, "change_in_the_work_function_eV": -0.13, "adatom's_rough_share_of_the_motion_along_the_path": 1.0, "atoms_around_the_adatom_A": "Zn 0.00 0.00 0.00; Ag -1.46 0.73 -1.99; Ag 1.47 0.73 -1.99; Ag 0.00 3.16 -2.41; Ag -1.44 -1.48 -3.81; Ag 1.45 -1.48 -3.81"}, "saddle of the descent by exchange": {"energy_over_the_terrace_site_eV": 0.212, "nearest_neighbours_A": "1 Ag at 2.49, 1 Ag at 2.51, 1 Ag at 2.70, 1 Ag at 2.79", "distance_beyond_the_edge's_row_A": -0.8, "height_over_the_edge's_row_A": 1.4, "most_displaced_atom_of_the_slab": "Ag, by 1.16 Å, with its neighbours 1 Zn at 2.49, 1 Ag at 2.62, 1 Ag at 2.71, 1 Ag at 2.91 Å", "adatom's_Bader_charge_e": 0.2, "adatom's_Hirshfeld_moment_muB": 0.0, "change_in_the_work_function_eV": -0.04, "adatom's_rough_share_of_the_motion_along_the_path": 0.37, "atoms_around_the_adatom_A": "Zn 0.00 0.00 0.00; Ag 0.92 -2.06 -1.05; Ag -1.13 1.50 -1.66; Ag 1.78 1.31 -1.56; Ag -2.34 -1.00 -1.14; Ag 3.41 -1.01 -1.14; Ag -1.02 -0.83 -3.57; Ag 1.80 -0.83 -3.54"}, "site at the step's foot": {"energy_over_the_terrace_site_eV": -0.528, "nearest_neighbours_A": "2 Ag at 2.59, 2 Ag at 2.68, 1 Ag at 2.73", "distance_beyond_the_edge's_row_A": 2.32, "height_over_the_edge's_row_A": -0.24, "most_displaced_atom_of_the_slab": "Ag, by 0.12 Å", "adatom's_Bader_charge_e": 0.23, "adatom's_Hirshfeld_moment_muB": 0.0, "change_in_the_work_function_eV": 0.0, "atoms_around_the_adatom_A": "Zn 0.00 0.00 0.00; Ag -1.53 0.09 -2.09; Ag 1.52 0.09 -2.10; Ag 1.44 2.25 -0.16; Ag -1.44 2.25 -0.16; Ag 0.00 -2.29 -1.49; Ag 0.00 2.57 -2.61; Ag -2.89 -2.35 -1.57; Ag 2.89 -2.35 -1.57"}, "saddle along the step's foot": {"energy_over_the_terrace_site_eV": -0.219, "nearest_neighbours_A": "1 Ag at 2.50, 3 Ag at 2.76", "distance_beyond_the_edge's_row_A": 2.97, "height_over_the_edge's_row_A": -0.22, "most_displaced_atom_of_the_slab": "Ag, by 0.22 Å", "adatom's_Bader_charge_e": 0.2, "adatom's_Hirshfeld_moment_muB": 0.0, "change_in_the_work_function_eV": -0.05, "adatom's_rough_share_of_the_motion_along_the_path": 0.95, "atoms_around_the_adatom_A": "Zn 0.00 0.00 0.00; Ag 0.00 0.76 -2.38; Ag -1.42 -1.69 -1.65; Ag 0.00 2.74 -0.33; Ag 1.43 -1.69 -1.65; Ag -2.89 0.73 -2.18; Ag 2.89 0.73 -2.18; Ag -2.88 2.90 -0.36; Ag 2.88 2.90 -0.36"}}, "clean_surface": {"work_function_eV": {"r²SCAN+rVV10": 4.37, "PBEsol": 4.47, "RPBE": 4.13}}, "free_atom": {"moment_muB": {"r²SCAN+rVV10": 0.0, "PBEsol": 0.0, "RPBE": 0.0}}, "notes_on_the_results": {"doubts": ["The separate search in RPBE gave a lower barrier for descending by a hop. Its saddle isn't quite r²SCAN+rVV10's, so the difference may be a missed path's, and not the functional's."]}, "run_times": ["r²SCAN+rVV10 relaxation of a bulk metal in the DFT code (1 atoms): 8 s on 8 vCPUs (AMD EPYC).", "r²SCAN+rVV10 relaxation of a clean slab (80 atoms): 582 s on 16 vCPUs (AMD EPYC).", "search for sites and paths on the learned potential PET-MAD-S v1.6.0 (81 atoms): 462 s on 8 vCPUs (AMD EPYC).", "r²SCAN+rVV10 single points that steer the search in the DFT code, 5 runs (81 atoms): 14 to 20 s each on one H100.", "search for sites and paths on the learned potential PET-MAD-S v1.6.0, corrected to the DFT points so far, 7 runs (81 atoms): 203 to 510 s each on 8 vCPUs (AMD EPYC, Intel Xeon).", "r²SCAN+rVV10 points that settle a minimum, and its search for lower states, in the DFT code, 4 runs (81 atoms): 42 to 47 s each on one H100.", "r²SCAN+rVV10 points that settle a saddle, and its search for lower states, in the DFT code, 5 runs (81 atoms): 41 to 50 s each on one H100.", "r²SCAN+rVV10 single point of a clean slab, with the search for lower states, in the DFT code (80 atoms): 479 s on 16 vCPUs (AMD EPYC).", "r²SCAN+rVV10 states of a free atom in the DFT code (1 atoms): 23 s on 8 vCPUs (AMD EPYC).", "r²SCAN+rVV10 single points for the adatom's vibrations in the DFT code, 6 runs (81 atoms): 23 to 38 s each on one H100.", "PBEsol relaxation of a bulk metal in the DFT code (1 atoms): 8 s on 8 vCPUs (AMD EPYC).", "PBEsol relaxation of a clean slab, 2 runs (80 atoms): 45 to 281 s each on 16 vCPUs (AMD EPYC).", "PBEsol single point of a clean slab, with the search for lower states, in the DFT code (80 atoms): 314 s on 16 vCPUs (AMD EPYC).", "PBEsol states of a free atom in the DFT code (1 atoms): 11 s on 8 vCPUs (AMD EPYC).", "PBEsol points that settle a minimum, and its search for lower states, in the DFT code, 3 runs (81 atoms): 27 to 29 s each on one H100.", "PBEsol points that settle a saddle, and its search for lower states, in the DFT code, 5 runs (81 atoms): 31 to 52 s each on one H100.", "RPBE relaxation of a bulk metal in the DFT code (1 atoms): 8 s on 8 vCPUs (AMD EPYC).", "RPBE relaxation of a clean slab, 2 runs (80 atoms): 29 to 292 s each on 16 vCPUs (AMD EPYC).", "RPBE single point of a clean slab, with the search for lower states, in the DFT code (80 atoms): 360 s on 16 vCPUs (AMD EPYC).", "RPBE states of a free atom in the DFT code (1 atoms): 7 s on 8 vCPUs (AMD EPYC).", "RPBE points that settle a minimum, and its search for lower states, in the DFT code, 6 runs (81 atoms): 30 to 53 s each on one H100.", "RPBE points that settle a saddle, and its search for lower states, in the DFT code, 6 runs (81 atoms): 34 to 50 s each on one H100.", "RPBE single points that steer the search in the DFT code, 3 runs (81 atoms): 12 to 22 s each on one H100."]}